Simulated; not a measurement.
{"formula": "C7H7IO2", "space_group": "P2_1", "property": "refractive index and optical absorption", "method": {"name": "r²SCAN+rVV10 by independent particles, moved to HSE06's gap, without excitons, local fields, phonons or spin–orbit coupling", "program": "dft", "known_error": "In our tests on three crystals of molecules or rare-gas atoms the refractive index was 6 to 9% too high, partly because their relaxed cells are denser than the measured ones."}, "notes": ["Local fields, which are strong in a molecule or a molecular ion, would lower the index most along its bonds, and can halve the birefringence, though they hardly changed a carbonate's. If p, d or f levels of I form a band edge, spin–orbit coupling mixes them, which can brighten a weak or forbidden transition, though not one that parity forbids, and can shrink the spread between polarisations.", "The onsets rest on HSE06's gap, which is too narrow in such crystals, and leave out excitons, which lower a real edge and so take back much of that error, or reverse it. In our two tests, that gap lay 0.3 and 0.4 eV above the measured edge of absorption.", "Coordinates of k are in the reciprocal axes of the conventional cell.", "The remaining notes are on the crystal's structure and ground state.", "In a crystal of molecules, the gap in r²SCAN+rVV10 was typically 35 to 45% narrower than by G₀W₀ in our tests."], "caution": "Some of these results are doubtful; see the notes after them.", "values": {"refractive_index_at_long_wavelengths": 1.84, "electronic_permittivity": 3.38, "refractive_index_at_589_nm": 1.9, "refractive_index_at_589_nm_by_polarisation": {"at 29° from c": 1.77, "at 41° from a": 1.87, "along b": 2.05}, "birefringence_at_long_wavelengths": 0.228, "birefringence_at_589_nm": 0.282, "abbe_number": 16, "onset_of_direct_absorption_at_1_per_μm_eV": 3.42, "onset_above_band_gap_eV": 0.03, "onset_of_direct_absorption_at_10_per_μm_eV": 3.53, "direct_absorption_at_589_nm_per_μm": 0, "efficiency_of_an_ideal_solar_cell_0.5_μm_thick_by_direct_absorption_percent": 1.6}, "structure": {"cell": {"a": 7.428, "b": 5.745, "c": 8.747, "beta": 102.15}, "sites": [["C", "2a", 0.0101, 0, 0.166], ["C", "2a", 0.0504, 0.9369, 0.6795], ["C", "2a", 0.1358, 0.3572, 0.3063], ["C", "2a", 0.1625, 0.1593, 0.233], ["C", "2a", 0.1768, 0.5524, 0.8013], ["C", "2a", 0.2066, 0.8136, 0.7854], ["C", "2a", 0.3326, 0.4403, 0.9186], ["H", "2a", 0.1704, 0.4728, 0.6858], ["H", "2a", 0.2176, 0.8925, 0.9013], ["H", "2a", 0.2983, 0.1035, 0.221], ["H", "2a", 0.3081, 0.2547, 0.9292], ["H", "2a", 0.3328, 0.8501, 0.7446], ["H", "2a", 0.3457, 0.5204, 0.0338], ["H", "2a", 0.4628, 0.4613, 0.8809], ["O", "2a", 0.0414, 0.8266, 0.095], ["O", "2a", 0.0728, 0.0953, 0.5934], ["I", "2a", 0.3532, 0.5757, 0.4095]], "relaxed_in": "r²SCAN+rVV10", "starting_structure": "a measured one from the Crystallography Open Database"}, "ground_state": {"method": "r²SCAN+rVV10", "program": "dft", "energy_above_hull_meV_per_atom": 245, "magnetic_order": "none"}, "notes_on_the_results": {"notes": ["Every transition is moved up by 1.02 eV, which makes the least direct gap 3.42 eV, as in HSE06. The band gap in HSE06 is 3.38 eV, and without phonons nothing is absorbed between the two.", "The transition across r²SCAN+rVV10's least direct gap, at a point near k = (0, 0.4, 0), is weak: its Kane energy 2|p|²/m is 0.12 eV, as a mean over polarisations. The first transition at that point whose mean Kane energy is 1 eV or more lies 0.77 eV higher.", "Some polarisation reaches 1 per μm at 3.42 eV, and at 3.55 eV all of them do, a spread of 0.14 eV. The first polarisation lies at 40° from c and the last at 29° from a, 89° apart.", "Up to 10 eV, the mean ε₂, smoothed by 0.1 eV, has peaks of 3.3 at 4.1 eV, 4.7 at 5.6 eV, 2.8 at 6.2 eV and 4.2 at 9.4 eV.", "Spin–orbit coupling, which is left out, narrows the least direct gap by 0.12 eV, and may move the onsets by as much."]}, "run_times": {"this_property": ["HSE06 single point with band energies (34 atoms, 24 k-points, bands at 7 k-points): 52 s on 16 vCPUs (Intel Xeon).", "r²SCAN+rVV10 single point with independent-particle optics (34 atoms, 48 k-points, 24-point k-mesh for the optics, 150 bands, k·p interpolation between the k-points): 43 s on 16 vCPUs (Intel Xeon).", "r²SCAN+rVV10 single point with independent-particle optics (34 atoms, 48 k-points, 1 k-point for the optics, 46 empty bands): 28 s on 16 vCPUs (Intel Xeon).", "Together these used 33 vCPU-minutes."]}}